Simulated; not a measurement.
{"formula": "Eu5Cr2O12", "space_group": "C2/m", "property": "Bader charges", "method": {"name": "r²SCAN, with Bader's analysis of the density", "program": "our DFT code", "known_error": "In our tests on over 100 crystals, our DFT code's and VASP's mean charges of an element differed by 0.01 e in the median, and by about 0.3 e at most, in perchlorates, where our DFT code's match a calculation with all the electrons."}, "notes": ["Sites are numbered by element in the order of the structure's list, and are given only where an element's atoms differ by 0.05 e or more.", "A Bader charge is not an oxidation state: in a salt it's usually smaller, and in an alloy it also counts how the atoms share the space.", "Our own script averages the atoms' charges, and gives any maximum of the density on a bond between two like atoms of a non-metal or metalloid to those atoms.", "Electrons between the atoms, as in an electride, count as an atom's unless the density has a maximum there.", "The remaining notes are on the crystal's structure and ground state.", "r²SCAN can make the volume of a compound of divalent Eu 5% too small. It also binds trivalent Eu too weakly, by about 0.6 eV for each Eu atom beyond its usual error, in our test against measurement.", "r²SCAN can give a metal moments that are too large, or that the real one lacks, and can choose the wrong order."], "caution": "The crystal's structure or ground state is in some doubt; see the notes after the results.", "structure": {"cell": {"a": 12.355, "b": 5.803, "c": 7.398, "beta": 107.33}, "sites": [["Eu", "2a", 0, 0, 0], ["Eu", "4i", 0.3102, 0, 0.1449], ["Eu", "4i", 0.311, 0, 0.6669], ["Cr", "4h", 0, 0.2403, 0.5], ["O", "4i", 0.0007, 0, 0.6691], ["O", "4i", 0.4998, 0, 0.6754], ["O", "8j", 0.1541, 0.2488, 0.0783], ["O", "8j", 0.1548, 0.261, 0.5763]], "relaxed_in": "r²SCAN", "starting_structure": "a guess, made by putting other elements into another crystal's structure, and relaxing or resizing it with learned potentials"}, "values": {"mean_charges_e": {"Eu": 2.08, "Cr": 2.11, "O": -1.22}, "charges_of_unlike_sites_e": {"O1": -1.09, "O2": -1.22, "O3": -1.33, "O4": -1.17}, "mean_basin_volumes_Å3": {"Eu": 15.2, "Cr": 6.6, "O": 13.7}}, "ground_state": {"method": "r²SCAN", "program": "our DFT code", "energy_above_hull_meV_per_atom": 36, "magnetic_order": "ferromagnetic"}, "notes_on_the_results": {"notes": ["The remaining notes are on the crystal's structure and ground state.", "Its Eu has a moment of about 6 μB, which marks it as trivalent, or nearly so. The real trivalent ion has no moment in its ground state, since its orbital moment, which is left out here, cancels its spin. r²SCAN also puts its one empty majority-spin 4f level at or just above the Fermi level, which closes any real gap or makes it far too narrow.", "r²SCAN puts europium's filled 4f states too high, which often closes a gap, and then makes its magnetic order unreliable. In that functional the crystal's electrons nearly fill whole bands, so the real one may well be a semiconductor."]}, "run_times": {"this_property": ["Our DFT code, r²SCAN single point with Bader charges (19 atoms, 400 k-points, spin-polarised): 2.8 min on 16 vCPUs (AMD EPYC)."]}}